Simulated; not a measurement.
{"material": "amorphous Fe₆₆B₃₄", "nominal_atomic_percent": {"B": 34.0, "Fe": 66.0}, "how_its_cells_were_made": "The learned potential PET-OMat-S 1.0 cooled 4 melts of about 100 atoms (starting temperature 2300 to 2500 K) at 62 to 69 K/ps, with its pressure corrected to DFT's, to 45% of their starting temperature, and then to 300 K in a few ps. VASP, in r²SCAN at one k-point, with collinear spin from a ferromagnetic start, then relaxed each glass's atoms and volume at 0 K. So fast a quench leaves more disorder than a real glass has, and the composition may really crystallise or unmix.", "cell": "Number 4 of 4. One cell's values scatter about the glass's.", "atoms_in_the_cell": {"B": 34, "Fe": 66}, "structure": {"method": "A learned potential's quench, relaxed in r²SCAN by VASP.", "cubic_cell_side_angstrom": 9.848, "positions_angstrom": {"B": [[6.15, 8.98, 8.56], [5.33, 3.66, 5.35], [0.9, 5.21, 0.35], [9.47, 4.9, 1.53], [6.88, 7.86, 3.16], [0.43, 8.07, 8.8], [8.92, 7.06, 8.2], [7.94, 4.12, 5.27], [2.82, 1.72, 4.77], [1.41, 0.73, 4.59], [4.43, 9.25, 8.75], [4.21, 9.6, 2.44], [2.92, 5.08, 2.69], [4.52, 4.64, 6.56], [3.25, 6.63, 1.98], [1.51, 1.01, 9.8], [5.7, 2.23, 2.82], [9.22, 2.96, 5.45], [6.7, 6.78, 6.42], [1.02, 1.75, 1.48], [2.71, 8.04, 5.95], [3.53, 1.61, 6.31], [0.5, 4.15, 7.64], [8.29, 2.83, 9.74], [3.14, 6.31, 8.59], [4.13, 3.2, 9.09], [1.64, 4.68, 3.81], [4.22, 7.55, 5.26], [5.77, 5.4, 0.33], [6.88, 0.39, 5.32], [4.66, 1.29, 1.68], [8.21, 0.86, 2.35], [0.13, 8.11, 2.7], [1.35, 6.85, 6.04]], "Fe": [[9.31, 6.82, 0.41], [8.22, 8.86, 1.76], [5.08, 1.36, 9.35], [6.63, 7.05, 1.21], [7.35, 6.19, 4.58], [9.06, 2.79, 1.96], [8.83, 4.84, 9.0], [2.62, 1.08, 2.77], [4.93, 7.58, 7.37], [1.14, 8.59, 4.57], [9.17, 1.04, 0.37], [2.7, 6.53, 4.25], [8.37, 8.89, 4.25], [0.03, 8.24, 6.74], [9.21, 4.43, 3.67], [2.66, 3.97, 7.79], [7.33, 1.04, 8.43], [8.48, 6.56, 2.59], [6.54, 3.56, 8.91], [4.45, 7.23, 0.16], [9.84, 6.61, 4.51], [0.43, 0.35, 8.15], [1.39, 3.77, 1.94], [8.85, 2.73, 7.67], [5.16, 3.45, 1.05], [7.5, 8.61, 6.93], [3.61, 9.43, 4.55], [6.49, 3.93, 3.6], [2.09, 0.09, 6.4], [8.16, 8.74, 9.27], [3.79, 3.25, 3.07], [3.18, 3.69, 5.34], [9.32, 0.77, 5.72], [0.73, 3.0, 9.42], [6.91, 6.47, 8.62], [0.98, 2.67, 4.09], [5.06, 1.71, 4.74], [3.15, 6.12, 6.62], [1.03, 6.1, 8.11], [8.86, 5.73, 6.62], [0.21, 0.43, 2.97], [4.74, 5.12, 8.48], [1.98, 7.13, 0.29], [2.38, 8.47, 2.46], [7.44, 4.57, 1.28], [1.08, 4.77, 5.78], [4.79, 7.74, 3.06], [3.04, 4.86, 0.5], [3.24, 9.66, 0.54], [4.98, 5.48, 2.33], [6.88, 1.79, 1.2], [5.26, 0.29, 6.89], [5.79, 9.3, 0.78], [4.91, 2.74, 7.23], [7.86, 1.91, 4.03], [2.98, 2.31, 0.71], [2.91, 1.35, 8.3], [0.74, 9.05, 0.72], [2.54, 8.35, 8.17], [5.02, 5.69, 4.83], [6.08, 8.27, 5.08], [6.61, 4.76, 6.7], [6.22, 0.12, 3.16], [7.02, 2.36, 6.18], [1.12, 6.2, 2.32], [1.24, 2.36, 6.55]]}}, "density": {"method": "The volume that VASP's r²SCAN gave after the learned potential's quench.", "known_error": "Against 31 measured amorphous metals it was 3% high on average, and its root-mean-square error in a change was 9%.", "g_per_cm3": 7.05}}